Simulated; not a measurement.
{"formula": "PmRhH6", "space_group": "R-3m", "property": "band gap", "method": {"name": "HSE06, without phonons or spin–orbit coupling", "program": "our DFT code", "known_error": "In our tests on 13 compounds of Ru, Rh or Os without moments, to which it gave under 2.3 eV, HSE06's gap was always wider than the measured one, by 0.35 eV on average."}, "notes": ["Real 4f levels can lie within the gap, and absorb light below it.", "Coordinates of k are in the reciprocal axes of the conventional cell.", "The remaining notes are on the crystal's structure and ground state.", "Pm is calculated as trivalent, with its 4f electrons held in the core, so their moment and levels are left out. Its PAW file is pslibrary's, regenerated with an added f projector that was set by agreement with VASP."], "values": {"band_gap_eV": 2.12, "gap_type": "indirect", "valence_top_at": "Γ", "conduction_bottom_at": "zone-boundary point k = (0, 0.5, 1)", "least_direct_gap_eV": 3.17, "least_direct_gap_at": "Γ"}, "structure": {"cell": {"a": 4.534, "c": 11.725}, "sites": [["Pm", "3a", 0, 0, 0], ["Rh", "3b", 0, 0, 0.5], ["H", "18h", 0.1601, 0.8399, 0.2439]], "relaxed_in": "r²SCAN", "starting_structure": "a calculated one from the Alexandria database"}, "ground_state": {"method": "r²SCAN", "program": "our DFT code", "energy_above_hull_meV_per_atom": 0, "band_gap_eV": 1.68, "magnetic_order_without_4f_moments": "none"}, "run_times": {"this_property": ["Our DFT code, HSE06 single point with band energies (8 atoms, 5×5×5 k-mesh, bands at 2 k-points): 21 s on 16 vCPUs (Intel Xeon)."]}}